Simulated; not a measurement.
{"formula": "Li5Cu(PO4)(P2O7)", "space_group": "P-1", "property": "magnetic ground state among collinear orders", "method": {"name": "r²SCAN+U (U = 3 eV on Cu)", "program": "dft", "known_error": "It can choose the wrong order, or give one to a crystal that really has none, and on three antiferromagnets of divalent Cu in our tests, r²SCAN with a U made the strongest coupling 1.3 to 1.9 times the measured one. Its competing phases and elements may have used any of our builds. Put on one zero, their energies agreed within 0.13 meV per atom in nine of ten, but about one magnetic run in fifty ended in another state."}, "notes": ["The moments are spins alone, and a site's is that within a sphere whose radius is about 0.4 of its atom's shortest bond.", "A label such as Cu1 counts that element's sites, in the structure's order.", "In our tests on ten oxides and oxychlorides of divalent Cu, the gap in r²SCAN with a U missed measured ones by 0.4 eV on average, and was from 1.0 too narrow to 0.4 too wide."], "caution": "Some of these results are doubtful; see the notes after them.", "values": {"magnetic_order": "ferromagnetic", "kind_of_order_is_decided_in_this_method": false, "net_moment_μB_per_formula_unit": 1.0, "magnetisation_T": 0.053, "site_moments_μB": {"Cu1": 0.73, "Cu2": 0.71, "O1": 0.05, "O6": 0.06, "O7": 0.06, "O11": 0.06}, "list_of_orders": [{"order": "spins opposed in none of the Cu1–Cu2 pairs at 5.44 Å, all of the Cu1–Cu1 pairs at 5.66 Å and none at 7.84 Å", "energy_meV_per_magnetic_atom": 0.0}, {"order": "spins opposed in none of the Cu1–Cu2 pairs at 5.44 Å, all of the Cu1–Cu1 pairs at 5.66 Å and all at 7.84 Å", "energy_meV_per_magnetic_atom": 0.0}, {"order": "spins opposed in none of the Cu1–Cu2 pairs at 5.44 Å, none of the Cu1–Cu1 pairs at 5.66 Å and all at 7.84 Å", "energy_meV_per_magnetic_atom": 0.0}, {"order": "parallel spins", "energy_meV_per_magnetic_atom": 0}, {"order": "spins opposed in all of the Cu1–Cu2 pairs at 5.44 Å, none of the Cu1–Cu1 pairs at 5.66 Å and all at 7.84 Å", "energy_meV_per_magnetic_atom": 0.3}]}, "structure": {"cell": {"a": 5.656, "b": 7.842, "c": 10.257, "alpha": 99.46, "beta": 99.37, "gamma": 92.75}, "sites": [["Li", "2i", 0.0231, 0.0169, 0.6355], ["Li", "2i", 0.0685, 0.5439, 0.7612], ["Li", "2i", 0.2544, 0.7156, 0.5789], ["Li", "2i", 0.3316, 0.3165, 0.0489], ["Li", "2i", 0.3958, 0.5467, 0.3177], ["Cu", "1a", 0, 0, 0], ["Cu", "1f", 0.5, 0, 0.5], ["P", "2i", 0.2369, 0.6721, 0.0597], ["P", "2i", 0.2393, 0.3282, 0.5071], ["P", "2i", 0.4419, -0.0008, 0.2148], ["O", "2i", 0.0147, 0.7774, 0.0531], ["O", "2i", 0.0421, 0.1919, 0.5184], ["O", "2i", 0.1895, 0.3861, 0.3715], ["O", "2i", 0.2124, 0.5336, 0.1449], ["O", "2i", 0.2701, 0.4838, 0.6237], ["O", "2i", 0.2931, 0.9799, 0.3241], ["O", "2i", 0.3092, 0.0925, 0.1084], ["O", "2i", 0.3097, 0.6069, 0.9266], ["O", "2i", 0.3062, 0.9246, 0.727], ["O", "2i", 0.4659, 0.8049, 0.1392], ["O", "2i", 0.4917, 0.249, 0.5273]], "relaxed_in": "r²SCAN+U (U = 3 eV on Cu)", "starting_structure": "a calculated one from the Alexandria database"}, "ground_state": {"method": "r²SCAN+U", "program": "dft", "energy_above_hull_meV_per_atom": 35}, "notes_on_the_results": {"notes": ["By their coarse meshes of k-points, the list's energies can be several meV off.", "The lowest orders that were compared lie within 1 meV per magnetic atom of each other, so in this method the crystal would order only below about 10 K, if at all, unless other pairs of spins couple more strongly.", "The magnetic order is undecided, since the lowest states are too close to rank with confidence. One of them has opposed spins and no net moment, and the values are for another.", "This is the lowest state found from 13 collinear starts. The list's distances and energies, per Cu, are from rougher runs with fewer k-points, on the structure relaxed from parallel spins. With the full k-points, and relaxed only where that promised a gain, the best other state lies within 0.1 meV per Cu of it. In the rougher runs, an opposed order at +0.4 meV per Cu has a gap in r²SCAN+U that is 0.06 eV wider than parallel spins'. The list leaves out further states, from +0.2 up.", "The electrons with a U may settle in several states, and this is the lowest that a search found in this cell."]}}